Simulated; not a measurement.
{"formula": "CsHf2(PO4)3", "space_group": "R-3c", "property": "large polarons", "method": {"name": "r²SCAN, by Fröhlich's model and Feynman's solution of it, from the band masses, the Born charges and the vibrations at Γ", "program": "dft", "known_error": "In our tests on six simple semiconductors and halides, the electrons' coupling lay within 20% of the value that follows from measurements in five (listed by Devreese, arXiv:cond-mat/0004497) and was half of it in CuCl (whose measured phonon we took from memory), and holes, edges of d or f bands and compounds of Pb, Bi or Po weren't tested."}, "notes": ["Spin–orbit coupling is left out. Where an edge is made of the levels of Hf, other than s levels, it can change that carrier's mass severalfold, and the other values change with the mass.", "Masses are in electron masses, at the polar phonons' energy from each band edge, and α is the Fröhlich coupling. The model leaves out short-range forces, which can trap a carrier whatever its α.", "Here k is in the reciprocal vectors of the cell that is given.", "The remaining notes are on the crystal's structure and ground state.", "The gap in r²SCAN is typically 20 to 30% too narrow, by our tests."], "structure": {"cell": {"a": 8.573, "c": 24.964}, "sites": [["Cs", "6b", 0, 0, 0], ["Hf", "12c", 0, 0, 0.1532], ["P", "18e", 0.2823, 0, 0.25], ["O", "36f", 0.0261, 0.2044, 0.8963], ["O", "36f", 0.0682, 0.2177, 0.203]], "relaxed_in": "r²SCAN", "starting_structure": "a calculated one from the Materials Cloud three-dimensional crystals database, as copied in the data set Massive Atomic Diversity"}, "values": {"electron_frohlich_coupling": 4.97, "electron_polaron_binding_meV": 362, "electron_polaron_mass_m_e": null, "hole_frohlich_coupling": null, "hole_polaron_binding_meV": null, "hole_polaron_mass_m_e": null, "mean_longitudinal_polar_phonon_meV": 67}, "ground_state": {"method": "r²SCAN", "program": "dft", "energy_above_hull_meV_per_atom": 0, "magnetic_order": "none"}, "notes_on_the_results": {"notes": ["ε∞ is 2.90 and ε₀ is 8.65, and 1/ε∞ − 1/ε₀, as a mean over directions, is 0.230. The longitudinal polar modes that screen most lie between 30 and 148 meV. One mean stands for them only roughly.", "Electrons, at a point near k = (0, 0, 0.66): the conductivity mass is 2.7, and α uses ⟨√m⟩² = 2.0. Summed over the polar modes, α is 4.97, and with a mean phonon of 68 meV the length √(ħ/2mω) is 5.2 Å. The polaron is bound by 362 meV, and its mass is 11. So heavy a carrier, with so short a length, may really be a small polaron, which this model doesn't describe. The band is no ellipsoid, and by a rough estimate its warping could change the polaron's mass by over a fifth. So the polaron's mass counts as no value. Another valley at a point near k = (0.26, 0.37, 1), 0.09 eV further from the gap, is left out.", "Holes, at Γ: the conductivity mass is 7.2, and α uses ⟨√m⟩² = 5.6. Summed over the polar modes, α is 8.16, and with a mean phonon of 68 meV the length √(ħ/2mω) is 3.2 Å. The polaron is bound by 676 meV, and its mass is 270. By direction and band, the masses run from about 1.8 to 9.9 or more, so one mass stands for them only roughly. The polaron's binding and mass are unsure, since so strongly coupled a carrier may well trap itself and hop, which a large polaron's model doesn't describe. Many carriers would lie further from the edge than the band was followed, so the conductivity mass and the polaron's mass are rough. None of these numbers for the holes counts as a value, since in some directions their band turns back short of the energy at which its mass is fitted, so that the fitted masses jump from one direction to the next.", "Each band within 0.12 eV of an edge is calculated out to 0.4 Å⁻¹ from it, and interpolated smoothly between the calculated directions. The conductivity mass is from the carriers' mean squared speed in those bands, by Boltzmann's weights. Their kT is set to two fifths of the phonons' energy, so that a parabolic band's current would be carried at that energy.", "For the coupling and the range of masses, a band is taken as a parabola in each direction, which understates α and the polaron's mass where it flattens further out. Where it doesn't reach the phonons' energy, the parabola is fitted where it comes nearest to that, and is rough. In the coupling, a split-off band counts by its Boltzmann factor at 300 K, or is left out if it's over 0.04 eV away and flat in some direction. A polaron's mass is the conductivity mass times the factor that Feynman's whole solution gives for the ellipsoid that best fits its band."]}, "run_times": {"this_property": ["r²SCAN DFPT Γ-point phonons, permittivity and Born charges with their ground state (36 atoms, 25 k-points, further k-points of its own for the field's response): 2.3 min on 16 vCPUs (Intel Xeon).", "r²SCAN single point with band energies, 5 runs (36 atoms, 25 k-points): from 13 s (bands at 15 k-points) to 48 s (bands at 70 k-points) on 16 vCPUs (Intel Xeon), summing to 2.3 min.", "r²SCAN single point with band energies (36 atoms, 25 k-points, bands at 169 k-points): 2.3 min on 16 vCPUs (Intel Xeon).", "Together these used 1.8 vCPU-hours."]}}